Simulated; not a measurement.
{"formula": "LiSn(PO4)(OH)", "space_group": "P-1", "property": "effective masses", "method": {"name": "r²SCAN without spin–orbit coupling or phonons, as the bare bands' conductivity masses, averaged over each edge's carriers at 300 K", "program": "The DFT code and BoltzTraP2 26.3.1", "known_error": "We have no test on bands as narrow as its holes', whose masses depend strongly on the functional, and whose real carriers often hop as small polarons, while in our tests the electrons' masses of 12 semiconductors were 8% off HSE06's."}, "notes": ["A carrier's mass is the harmonic mean over directions.", "The distance to the next band is the least at one k-point, among the states within 0.1 eV of the edge.", "Coordinates of k are in the reciprocal axes of the conventional cell.", "The remaining notes are on the crystal's structure and ground state.", "The gap in r²SCAN is typically 20 to 30% too narrow, by our tests."], "structure": {"cell": {"a": 5.076, "b": 5.792, "c": 8.192, "alpha": 109.54, "beta": 104, "gamma": 96.96}, "sites": [["Li", "2i", 0.0958, 0.4472, 0.8437], ["Sn", "1a", 0, 0, 0], ["Sn", "1h", 0.5, 0.5, 0.5], ["H", "2i", 0.0791, 0.7514, 0.711], ["P", "2i", 0.445, 0.1442, 0.7906], ["O", "2i", 0.0614, 0.299, 0.234], ["O", "2i", 0.2284, 0.7835, 0.1229], ["O", "2i", 0.3243, 0.1909, 0.9555], ["O", "2i", 0.3501, 0.8708, 0.6623], ["O", "2i", 0.3499, 0.3279, 0.7057]], "relaxed_in": "r²SCAN", "starting_structure": "a calculated one from the Materials Project"}, "values": {"electron_mass_mₑ": 1.1, "electron_masses_by_direction_mₑ": {"at 27° from [111]": 0.66, "at 20° from [1−10]": 1.3, "at 9° from [10−1]": 1.8}, "electron_density_of_states_mass_mₑ": 1.1, "effective_density_of_conduction_states_at_300_K_per_cm3": 2.8e+19, "conduction_bottom_at": "zone-boundary point k = (0, 0, 0.5)", "distance_to_the_next_conduction_band_eV": 1.69, "hole_mass_mₑ": 4.0, "hole_masses_by_direction_mₑ": {"at 6° from b": 1.5, "at 21° from [10−1]": 15, "at 13° from the normal to the bc plane": 37}, "hole_density_of_states_mass_mₑ": 7.3, "effective_density_of_valence_states_at_300_K_per_cm3": 4.9e+20, "valence_top_at": "zone-boundary point k = (0, 0.5, −0.5)", "distance_to_the_next_valence_band_eV": 1.54}, "ground_state": {"method": "r²SCAN", "program": "dft", "energy_above_hull_meV_per_atom": 72, "magnetic_order": "none"}, "run_times": {"this_property": ["r²SCAN single point with band energies, 5 runs (18 atoms, 48 k-points): from 8 s (bands at 263 k-points) to 29 s (bands at 320 k-points) on 16 vCPUs (Intel Xeon), summing to 75 s.", "BoltzTraP2, band interpolation and Boltzmann transport (18 atoms, 2 bands, 657 irreducible k-points): 8 s on 4 vCPUs (Intel Xeon).", "Together these used 21 vCPU-minutes."]}}